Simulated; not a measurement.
{"formula": "KAu3In4", "space_group": "P4/mmm", "property": "optical response and colour of a metal", "method": {"name": "r²SCAN", "program": "dft", "known_error": "In our tests on 21 metals, its reflectance near 633 nm missed the measured one by 4 percentage points in the median, but by 19 to 28 in copper, TiN and AuAl₂, and in an earlier test by 38 in VN."}, "notes": ["The spectrum is that of independent particles, without local fields or spin–orbit coupling. The free electrons' damping isn't calculated, but taken as 0.1 eV. The transitions between bands are smeared by 0.1 eV, and their lifetimes, which would smooth peaks and dips, are left out.", "A reflectance is a flat surface's at normal incidence, and the colour is that of its mirror reflection in daylight. They and ε are means over polarisations. The film is free-standing and has that mean ε, and the sunlight is AM1.5G. The sphere is far smaller than the wavelength, and a value for a range is a mean over photon energy.", "r²SCAN puts the filled d bands of Au too high, so any transitions from them begin too low, in a true metal by some tenths of an eV.", "The lowest plasmon is taken as the first energy at which ε₁ rises through zero with an ε₂ under 2, or under 5 if that zero is sharp. The strongest peak of energy loss can lie far higher. Over 8 eV ε₁ often grazes zero, so the plasmon can be many eV wide, and another zero could have counted. Its energy hasn't been tested against measurement."], "structure": {"cell": {"a": 4.707, "c": 9.064}, "sites": [["K", "1a", 0, 0, 0], ["Au", "1b", 0, 0, 0.5], ["Au", "2h", 0.5, 0.5, 0.1527], ["In", "4i", 0, 0.5, 0.3205]], "relaxed_in": "r²SCAN", "starting_structure": "a calculated one from the Alexandria database"}, "values": {"unscreened_plasma_energy_of_free_electrons_eV": 5.53, "least_unscreened_plasma_energy_over_polarisations_eV": 4.25, "polarisation_of_plasmon_and_onset": "across c", "lowest_plasmon_eV": 9.33, "interband_onset_eV": null, "reflectance_percent": {"450 nm": 66, "550 nm": 76, "633 nm": 78, "650 nm": 78}, "permittivity_at_633_nm": {"ε1": -21, "ε2": 17}, "interband_ε2": {"0.5 eV": 51, "0.75 eV": 38, "1 eV": 39, "1.25 eV": 38, "1.5 eV": 31, "2 eV": 16, "3 eV": 7.1, "5 eV": 3.4}, "plasmonic_quality_−ε1/ε2_at_633_nm": 1.2, "colour_CIELAB": {"L*": 90, "a*": -1, "b*": 7, "C*": 7}, "sunlight_absorbed_by_an_opaque_piece_percent": 27, "daylight_through_a_10_nm_film_percent": 27, "width_of_hyperbolic_range_eV": 0.0, "absorption_of_a_small_sphere_in_water_um2_per_um3": {"400 to 700 nm": 19, "700 to 1350 nm": 3.5}, "mean_interband_ε2_from_800_to_2500_nm": 38}, "ground_state": {"method": "r²SCAN", "program": "dft", "energy_above_hull_meV_per_atom": 22, "magnetic_order": "none"}, "notes_on_the_results": {"notes": ["The free electrons' plasma energy is 5.53 eV (6.1 across c and 4.3 along c). The plasmon is given for light polarised across c, where the crystal conducts best. With the transitions between bands, the lowest plasmon lies at 9.33 eV, where that polarisation's ε₁ rises through zero and ε₂, with the free electrons' part, is 1.3. By axis, the lowest plasmons are: none under 8 eV across c and 7.94 eV (a zero at 0.96 eV is too damped) along c.", "For light polarised across c, the ε₂ of the transitions between bands is already over 1 at 0.3 eV, the lowest energy that is looked at, so no onset is given. A clear window, in which it stays under 1 just above the plasmon, is looked for only where the plasmon lies under 5 eV.", "At 633 nm, depending on the polarisation, it reflects 79% across c and 74% along c, a contrast of 5 points.", "The absorption of a small sphere of it in water has no strong, clear peak between 0.5 and 5 eV, but rises to 136 μm² per μm³ by 5 eV. The sphere's plasmon needs ε₁ near −3.5 and a small ε₂.", "From 0.96 eV to 1.16 eV, ε₁ is negative for one polarisation and positive for another. But to count as hyperbolic it has to be larger in size than ε₂ in both, and no such range is 0.05 eV wide. Within that stretch it comes nearest at 1.04 eV, where ε is −23 + 44i across c and 4.0 + 39i along c."]}, "run_times": {"this_property": ["r²SCAN single point with independent-particle optics (8 atoms, 294 k-points, 147-point k-mesh for the optics, 118 bands, k·p interpolation between the k-points): 65 s on 4 vCPUs (Intel Xeon)."]}}